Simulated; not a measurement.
{"formula": "Sc4MnPt5", "space_group": "P4/mmm", "property": "Bader charges", "method": {"name": "r²SCAN, with Bader's analysis of the density", "program": "our DFT code", "known_error": "In our tests on over 100 crystals, our DFT code's and VASP's mean charges of an element differed by 0.01 e in the median, and by about 0.3 e at most, in perchlorates, where our DFT code's match a calculation with all the electrons."}, "notes": ["Sites are numbered by element in the order of the structure's list, and are given only where an element's atoms differ by 0.05 e or more.", "A Bader charge is not an oxidation state: in a salt it's usually smaller, and in an alloy it also counts how the atoms share the space.", "Our own script averages the atoms' charges, and gives any maximum of the density on a bond between two like atoms of a non-metal or metalloid to those atoms.", "Electrons between the atoms, as in an electride, count as an atom's unless the density has a maximum there.", "The values leave out spin–orbit coupling.", "The remaining notes are on the crystal's structure and ground state.", "r²SCAN can give a metal moments that are too large, or that the real one lacks, and can choose the wrong order."], "caution": "The crystal's structure or ground state is in some doubt; see the notes after the results.", "structure": {"cell": {"a": 3.272, "c": 16.05}, "sites": [["Sc", "2g", 0, 0, 0.1903], ["Sc", "2g", 0, 0, 0.3964], ["Mn", "1a", 0, 0, 0], ["Pt", "1d", 0.5, 0.5, 0.5], ["Pt", "2h", 0.5, 0.5, 0.0925], ["Pt", "2h", 0.5, 0.5, 0.2929]], "relaxed_in": "r²SCAN", "starting_structure": "a calculated one from the Alexandria database"}, "values": {"mean_charges_e": {"Sc": 1.68, "Mn": 0.97, "Pt": -1.54}, "charges_of_unlike_sites_e": {"Pt1": -1.67, "Pt2": -1.37, "Pt3": -1.65}, "mean_basin_volumes_Å3": {"Sc": 10.0, "Mn": 10.9, "Pt": 24.2}}, "ground_state": {"method": "r²SCAN", "program": "our DFT code", "energy_above_hull_meV_per_atom": 26, "magnetic_order": "ferromagnetic", "kind_of_order_is_decided_in_this_method": false}, "notes_on_the_results": {"notes": ["The remaining notes are on the crystal's structure and ground state.", "The magnetic order is undecided, since the lowest states are too close to rank with confidence."]}, "run_times": {"this_property": ["Our DFT code, r²SCAN single point with Bader charges (10 atoms, 512 k-points, spin-polarised): 1.9 min on 4 vCPUs (Intel Xeon)."]}}